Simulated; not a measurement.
{"formula": "C32H28Ag2F2N2O4", "space_group": "P-1", "property": "effective masses", "method": {"name": "r²SCAN+rVV10 without spin–orbit coupling or phonons, as the bare bands' conductivity masses, averaged over each edge's carriers at 300 K", "program": "The DFT code and BoltzTraP2 26.3.1"}, "notes": ["A carrier's mass is the harmonic mean over directions.", "The distance to the next band is the least at one k-point, among the states within 0.1 eV of the edge.", "A density-of-states mass gives the effective density of states at 300 K, and can lie under the conductivity mass where a band isn't parabolic.", "Values are capped at 50 mₑ. A heavier mass is only rough, and the interpolation's noise can make it far too light.", "Coordinates of k are in the reciprocal axes of the conventional cell.", "The remaining notes are on the crystal's structure and ground state.", "r²SCAN+rVV10 puts Cu's and Ag's filled d levels too high, so such a compound's gap is typically 0.6 to 1.1 eV too narrow, and can close."], "caution": "Some of these results are doubtful; see the notes after them.", "values": {"electron_mass_mₑ": 5.1, "electron_masses_by_direction_mₑ": {"at 10° from the normal to the bc plane": 2.7, "at 7° from [111]": 4.7, "at 20° from [01−1]": "over 50"}, "electron_density_of_states_mass_mₑ": 6.1, "effective_density_of_conduction_states_at_300_K_per_cm3": 3.8e+20, "conduction_bottom_at": "zone-boundary point k = (0, 0, 0.5)", "distance_to_the_next_conduction_band_eV": 0.01, "hole_mass_mₑ": 48, "hole_masses_by_direction_mₑ": {"at 4° from the normal to the bc plane": 22, "along b": "over 50", "normal to the ab plane": "over 50"}, "hole_density_of_states_mass_mₑ": 11, "effective_density_of_valence_states_at_300_K_per_cm3": 9.4e+20, "valence_top_at": "zone-boundary point k = (0.5, 0.5, 0)", "distance_to_the_next_valence_band_eV": 0.3}, "structure": {"cell": {"a": 5.4, "b": 9.395, "c": 13.33, "alpha": 84.56, "beta": 85.42, "gamma": 81.65}, "sites": [["Ag", "2i", 0.2573, 0.0812, 0.491], ["C", "2i", 0.0823, 0.5563, 0.4785], ["C", "2i", 0.1113, 0.6955, 0.136], ["C", "2i", 0.0855, 0.3102, 0.2936], ["C", "2i", 0.1334, 0.7721, 0.2182], ["C", "2i", 0.1677, 0.6372, 0.5604], ["C", "2i", 0.285, 0.8976, 0.7799], ["C", "2i", 0.3066, 0.9067, 0.8824], ["C", "2i", 0.3068, 0.5927, 0.1045], ["C", "2i", 0.2976, 0.238, 0.2343], ["C", "2i", 0.2882, 0.2315, 0.1307], ["C", "2i", 0.3562, 0.7508, 0.2672], ["C", "2i", 0.3888, 0.8377, 0.3528], ["C", "2i", 0.4813, 0.8266, 0.7227], ["C", "2i", 0.5213, 0.8409, 0.9283], ["C", "2i", 0.4484, 0.3525, 0.7647], ["C", "2i", 0.5261, 0.5671, 0.1554], ["O", "2i", 0.1988, 0.9191, 0.3865], ["O", "2i", 0.394, 0.1775, 0.6158], ["N", "2i", 0.0464, 0.2809, 0.3884], ["H", "2i", 0.023, 0.1538, 0.7536], ["H", "2i", -0.0442, 0.3911, 0.2523], ["H", "2i", 0.0192, 0.3656, 0.5755], ["H", "2i", 0.0601, 0.2854, 0.903], ["H", "2i", 0.1158, 0.9446, 0.7439], ["H", "2i", 0.1534, 0.9627, 0.9276], ["H", "2i", 0.2499, 0.5047, 0.4373], ["H", "2i", 0.2755, 0.5615, 0.6141], ["H", "2i", 0.2898, 0.714, 0.5254], ["H", "2i", 0.2868, 0.5325, 0.0409], ["H", "2i", 0.2765, 0.3674, 0.7262], ["H", "2i", 0.3223, 0.5147, 0.8678], ["H", "2i", 0.4644, 0.8187, 0.6429], ["H", "2i", 0.5399, 0.8433, 0.0085], ["F", "2i", 0.0819, 0.2984, 0.0856]], "relaxed_in": "r²SCAN+rVV10", "starting_structure": "a measured one from the Crystallography Open Database"}, "ground_state": {"method": "r²SCAN+rVV10", "program": "dft", "energy_above_hull_meV_per_atom": 235, "magnetic_order": "none"}, "notes_on_the_results": {"notes": ["Electrons, whose edge lies at the zone-boundary point k = (0, 0, 0.5): 2.67 mₑ at 10° from the normal to the bc plane, 4.69 at 7° from [111] and 280 at 20° from [01−1], with a harmonic mean of 5.08. Their density-of-states mass, with all bands and valleys, is 6.15 mₑ. At the edge's own wavevector, the next band lies 0.11 eV higher. Among the states within 0.1 eV of the edge, that vertical distance falls to about 0.01 eV.", "Holes, whose edge lies at the zone-boundary point k = (0.5, 0.5, 0): 22.3 mₑ at 4° from the normal to the bc plane, 61 along b and 1300 normal to the ab plane, with a harmonic mean of 48.4. Their density-of-states mass, with all bands and valleys, is 11.2 mₑ. At the edge's own wavevector, the next band lies 0.38 eV lower. Among the states within 0.1 eV of the edge, that vertical distance falls to about 0.30 eV.", "The remaining notes are on the crystal's structure and ground state.", "Its volume ends 9% smaller and its cell's b ends 9% shorter than in the measured structure from which it began. The calculation leaves out thermal and zero-point expansion."], "on_the_method": {"known_error": "We have no test on bands as narrow as its electrons' and holes', whose masses depend strongly on the functional, and whose real carriers often hop as small polarons."}}, "run_times": {"this_property": ["r²SCAN+rVV10 single point with band energies, 5 runs (70 atoms, 18 k-points): from 11 s (bands at 7 k-points) to 1.9 min (bands at 320 k-points) on 16 vCPUs (AMD EPYC), summing to 4.8 min.", "BoltzTraP2, band interpolation and Boltzmann transport (70 atoms, 4 bands, 208 irreducible k-points): 4 s on 4 vCPUs (AMD EPYC).", "Together these used 77 vCPU-minutes."]}}